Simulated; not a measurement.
{"formula": "Ba3Bi2O6", "space_group": "I4/mmm", "property": "Bader charges", "method": {"name": "r²SCAN, with Bader's analysis of the density", "program": "our DFT code", "known_error": "In our tests on over 100 crystals, our DFT code's and VASP's mean charges of an element differed by 0.01 e in the median, and by about 0.3 e at most, in perchlorates, where our DFT code's match a calculation with all the electrons."}, "notes": ["A Bader charge is not an oxidation state: in a salt it's usually smaller, and in an alloy it also counts how the atoms share the space.", "Our own script averages the atoms' charges, and gives any maximum of the density on a bond between two like atoms of a non-metal or metalloid to those atoms.", "The values leave out spin–orbit coupling."], "caution": "The crystal's structure or ground state is in some doubt; see the notes after the results.", "structure": {"cell": {"a": 4.569, "c": 20.377}, "sites": [["Ba", "2a", 0, 0, 0], ["Ba", "4e", 0, 0, 0.1808], ["Bi", "4e", 0, 0, 0.4067], ["O", "4e", 0, 0, 0.3041], ["O", "8g", 0, 0.5, 0.0927]], "relaxed_in": "r²SCAN", "starting_structure": "a calculated one, made by putting other elements into a structure from the Materials Project or the Crystallography Open Database and relaxing it with the learned potential PET-OMat"}, "values": {"mean_charges_e": {"Ba": 1.56, "Bi": 1.74, "O": -1.36}, "mean_basin_volumes_Å3": {"Ba": 25.5, "Bi": 18.9, "O": 16.4}}, "ground_state": {"method": "r²SCAN", "program": "our DFT code", "energy_above_hull_meV_per_atom": 42, "magnetic_order": "none"}, "notes_on_the_results": {"notes": ["The remaining notes are on the crystal's structure and ground state.", "The crystal lies 42 meV per atom above another structure of this formula, one built by analogy with a form of Ba₃Sb₂O₆, in space group P-1.", "At its size, the gap in r²SCAN is typically 20 to 40% too narrow, by our tests, and can be under half the real one."]}, "run_times": {"this_property": ["Our DFT code, r²SCAN single point with Bader charges (11 atoms, 243 k-points): 11 s on 4 vCPUs (AMD EPYC)."]}}